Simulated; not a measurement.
{"formula": "VRhIr2", "space_group": "Cmcm", "property": "optical response and colour of a metal", "method": {"name": "r²SCAN", "program": "dft", "known_error": "In our tests on 21 metals, its reflectance near 633 nm missed the measured one by 4 percentage points in the median, but by 19 to 28 in copper, TiN and AuAl₂, and in an earlier test by 38 in VN."}, "notes": ["The spectrum is that of independent particles, without local fields or spin–orbit coupling. The free electrons' damping isn't calculated, but taken as 0.1 eV. The transitions between bands are smeared by 0.1 eV, and their lifetimes, which would smooth peaks and dips, are left out.", "A reflectance is a flat surface's at normal incidence, and the colour is that of its mirror reflection in daylight. They and ε are means over polarisations. The film is free-standing and has that mean ε, and the sunlight is AM1.5G. The sphere is far smaller than the wavelength, and a value for a range is a mean over photon energy.", "The lowest plasmon is taken as the first energy at which ε₁ rises through zero with an ε₂ under 2, or under 5 if that zero is sharp."], "structure": {"cell": {"a": 5.424, "b": 9.337, "c": 4.313}, "sites": [["V", "4c", 0, 0.1652, 0.25], ["Rh", "4c", 0, 0.6674, 0.25], ["Ir", "8g", 0.2495, 0.9161, 0.25]], "relaxed_in": "r²SCAN", "starting_structure": "a calculated one from the Open Quantum Materials Database"}, "values": {"unscreened_plasma_energy_of_free_electrons_eV": 4.92, "least_unscreened_plasma_energy_over_polarisations_eV": 4.55, "polarisation_of_plasmon_and_onset": "along c", "lowest_plasmon_eV": null, "interband_onset_eV": null, "reflectance_percent": {"450 nm": 71, "550 nm": 69, "633 nm": 67, "650 nm": 67}, "permittivity_at_633_nm": {"ε1": 12, "ε2": 58}, "interband_ε2": {"0.5 eV": 46, "0.75 eV": 39, "1 eV": 37, "1.25 eV": 48, "1.5 eV": 53, "2 eV": 57, "3 eV": 33, "5 eV": 9.6}, "colour_CIELAB": {"L*": 86, "a*": -1, "b*": -2, "C*": 2}, "sunlight_absorbed_by_an_opaque_piece_percent": 34, "daylight_through_a_10_nm_film_percent": 6, "width_of_hyperbolic_range_eV": 0.0, "absorption_of_a_small_sphere_in_water_um2_per_um3": {"400 to 700 nm": 5.3, "700 to 1350 nm": 2.1}, "mean_interband_ε2_from_800_to_2500_nm": 43}, "ground_state": {"method": "r²SCAN", "program": "dft", "energy_above_hull_meV_per_atom": 0, "magnetic_order": "none"}, "notes_on_the_results": {"notes": ["The free electrons' plasma energy is 4.92 eV (4.7 along a, 4.6 along b and 5.5 along c). The plasmon is given for light polarised along c, where the crystal conducts best. That polarisation's ε₁ first rises through zero at 0.75 eV, but with an ε₂ of 30 that is too damped to count as a plasmon. That polarisation has no plasmon up to 24 eV.", "Up to 8 eV, the mean ε₂ of the transitions between bands has a local peak of 58 at 1.9 eV. For light polarised along c, the ε₂ of the transitions between bands is already over 1 at 0.3 eV, the lowest energy that is looked at, so no onset is given.", "At 633 nm, depending on the polarisation, it reflects 66% along a, 65% along b and 70% along c, a contrast of 5 points.", "The absorption of a small sphere of it in water has no strong, clear peak between 0.5 and 5 eV, but rises to 39 μm² per μm³ by 5 eV. The sphere's plasmon needs ε₁ near −3.5 and a small ε₂.", "From 2.05 eV to 2.38 eV, ε₁ is negative for one polarisation and positive for another, and that is the widest of several such stretches. But to count as hyperbolic it has to be larger in size than ε₂ in both, and no such range is 0.05 eV wide. Within that stretch it comes nearest at 2.26 eV, where ε is 7.3 + 56i along a, 7.1 + 58i along b and −7.6 + 58i along c."]}, "run_times": {"this_property": ["r²SCAN single point with independent-particle optics (8 atoms, 576 k-points, 144-point k-mesh for the optics, 140 bands, k·p interpolation between the k-points): 3.2 min on 4 vCPUs (Intel Xeon)."]}}